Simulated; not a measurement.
{"formula": "SnO2", "space_group": "P4_2/mnm", "property": "point defect", "of": {"defect": "interstitial O"}, "method": {"name": "r²SCAN supercell at one k-point, searched from several starting structures in PBEsol, corrected for its size, and set against HSE06's band edges", "program": "VASP 6.6.1, with our DFT code for the band edges and the permittivity, and pydefect 0.10.1 for the correction", "known_error": "This sort of defect wasn't checked systematically, but donors' levels deeper than 0.1 eV were 0.4 eV from measured ones on average, and anion vacancies' 0.6 eV; formation energies were 0.5 eV off for Schottky and Frenkel pairs, nearly all in halides, and a like calculation of neutral oxygen vacancies was 0.8 eV off."}, "notes": ["Charges from +2 to −2 were calculated, in a supercell of 72 atoms whose images lie 9.5 Å apart. There, at one mean-value k-point, away from Γ, VASP relaxed 20 defect structures with PBEsol, and then, with r²SCAN, the best at each charge that the defect held. A relaxation stops, often at its first step in the second functional, once it is predicted to gain under 4 meV more in the first or 8 meV in the second, and that gain is counted. One that runs out of steps may have up to 50 meV left. The size correction (after Kumagai and Oba) uses a static permittivity of 9.6 to 11.9 by axis.", "O₂ is taken as no richer than at 1000 K and 1 bar, and all else is at 0 K.", "The remaining notes are on the crystal's structure and ground state.", "The gap of an oxide of Zn, Cd, In or tetravalent Sn in r²SCAN is often half the real one."], "caution": "Some of these results are doubtful; see the notes after them.", "structure": {"cell": {"a": 4.76, "c": 3.201}, "sites": [["Sn", "2a", 0, 0, 0], ["O", "4f", 0.3059, 0.3059, 0]], "relaxed_in": "r²SCAN", "starting_structure": "a calculated one from the Materials Project"}, "values": {"host_band_gap_eV": 2.84, "stable_charges": [2, 1, 0], "transition_levels": [{"charges": "+2/+1", "above_valence_band_eV": 0.22, "below_conduction_band_eV": 2.62}, {"charges": "+1/0", "above_valence_band_eV": 0.78, "below_conduction_band_eV": 2.06}], "formation_energy_with_fermi_level_at_valence_band_top_eV": {"+2": 2.72, "+1": 2.95, "0": 3.73, "-1": 6.97, "-2": 10.19}, "formation_energy_with_fermi_level_in_mid_gap_eV": 3.73, "growth_for_these_energies": {"favours_the_defect": "most", "chemical_potentials_from_elements_at_0_K_eV": {"O": -1.1}, "in_equilibrium_with": ["O₂ gas at 1000 K and 1 bar"]}, "opposite_growth": {"chemical_potentials_from_elements_at_0_K_eV": {"O": -2.8}, "in_equilibrium_with": ["elemental Sn"], "adds_to_formation_energy_eV": 1.7}, "unpaired_electrons": {"+2": 0, "+1": 1, "0": 0}, "capture_of_a_carrier": {"charge_before": 1, "captures": "electron", "zero_phonon_line_eV": 2.06, "relaxation_energy_eV": 0.87, "mean_phonon_energy_meV": 64, "huang_rhys_factor": 13.6, "classical_barrier_to_nonradiative_capture_eV": 0.4, "emission_peak_if_radiative_eV": 1.18, "emission_width_at_300_K_eV": 0.61}}, "ground_state": {"method": "r²SCAN", "program": "our DFT code", "energy_above_hull_meV_per_atom": 0, "magnetic_order": "none"}, "notes_on_the_results": {"notes": ["Aligned by the mean electrostatic potential, HSE06's valence-band top lies 0.90 eV below r²SCAN's, and its conduction-band bottom 0.15 eV above r²SCAN's, whose gap is 1.80 eV with the supercell's settings. These values leave out spin–orbit coupling, which hardly changes the ground state's gap. Unless it is said below, a deep level stays put while those edges move, so its depth changes by that edge's shift.", "No negative state was found to be stable in the gap (though the crossing (0/−1) lies only 0.40 eV inside the conduction band).", "At a charge of 0, it has 1 O at 1.53 Å, and one O atom has moved 0.8 Å away from it. At a charge of +1, with one unpaired electron and 73% of the atoms' spin on three O, it has 1 O at 1.43 Å, and one O atom has moved 0.8 Å away from it. At a charge of +2, it has 2 O at 1.51 Å.", "At a charge of −2 it or the atoms near it can rearrange, but the best such structure that was found misses being stable by 0.78 eV where it comes nearest: it has 3 Sn at 2.14 to 2.26 Å and 4 O at 2.39 to 2.48 Å.", "From its element at 0 K, whatever else that would form, it costs 1.10 eV less.", "At a charge of +1 the defect can capture an electron from the conduction-band bottom, which frees 2.06 eV. The atoms then move, by 2.3 amu^½ Å in mass-weighted distance, and give 0.87 eV to phonons, so the emission peaks at 1.18 eV. Of that relaxation, 0.29 eV is the correction for the cell's size, mostly for the ions' polarisation beyond it. The motion and its forces are only those within the cell. By the forces that set off that motion, the phonons' mean energy is 64 meV, and so the Huang–Rhys factor is 14. That makes the band 0.56 eV wide at half its height in the cold, and 0.61 eV at 300 K. The two states' parabolas cross 0.40 eV up, which is the classical barrier to capture without light. Any error in HSE06's gap passes into these energies. Stiff modes rule the phonons' mean energy, so the Huang–Rhys factor is a lower bound. In our tests in GaN, this method's emission peaks were 0.15 to 0.9 eV too low.", "That near the valence-band top, and at so high a charge, (+2/+1) may not lie in the gap at all, given the error of the correction for the cell's size.", "The level (+2/+1) lies inside r²SCAN's own valence band, and would leave the gap if it moved with that edge to HSE06's. The level (+1/0) lies inside r²SCAN's own valence band, and would leave the gap if it moved with that edge to HSE06's. By this method, the last hole at a charge of +2 is bound hardly more deeply, if at all, than one that traps itself in the perfect crystal, which gains 0.19 eV with its self-interaction avoided. So it may belong or pass to the host, and that charge may not be stable. Each charge's spin was chosen in PBEsol, at a k-point that splits degenerate levels, so a higher one may be the true one. Only the nearest neighbours are listed, so longer bonds may be left out. HSE06 often makes so wide a gap too narrow, by a few tenths of an eV or, in the widest, by over 2 eV, so levels may lie further from one edge or both than is given, and one just inside the true gap may be missed. The edges' error also passes into the formation energies of charged states, and of those with a shallow or localised carrier.", "The remaining notes are on the crystal's structure and ground state.", "The crystal's relaxation began in space group Pnnm with 6 atoms in the primitive cell, and ended within 0.03 Å of the higher symmetry of space group P4_2/mnm."]}, "run_times": {"this_property": ["Our DFT code, r²SCAN single point (6 atoms, 175 k-points): 5 s on 4 vCPUs (AMD EPYC).", "Our DFT code, HSE06 single point (6 atoms, 175 k-points): 10 s on 16 vCPUs (AMD EPYC).", "Our DFT code, r²SCAN single point with band energies (6 atoms, 250 k-points, bands at 4 k-points): 5 s on 4 vCPUs (AMD EPYC).", "Our DFT code, r²SCAN DFPT Γ-point phonons, permittivity and Born charges with their ground state (6 atoms, 192 k-points, further k-points of its own for the field's response): 42 s on 4 vCPUs (AMD EPYC).", "pydefect, finite-size charge corrections, 19 runs: 2 to 3 s each on 4 vCPUs, summing to 39 s.", "Its runs, timed or not, include those on the perfect crystal, and any on an element, but not those behind its hull of competing phases."]}}